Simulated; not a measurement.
{"formula": "AlSnF5", "space_group": "Immm", "property": "effective masses", "method": {"name": "r²SCAN without spin–orbit coupling or phonons, as the bare bands' conductivity masses, averaged over each edge's carriers at 300 K", "program": "The DFT code and BoltzTraP2 26.3.1", "known_error": "We have no test on bands as narrow as its holes', whose masses depend strongly on the functional, and whose real carriers often hop as small polarons, while in our tests the electrons' masses of 12 semiconductors were 8% off HSE06's."}, "notes": ["A carrier's mass is the harmonic mean over directions.", "The distance to the next band is the least at one k-point, among the states within 0.1 eV of the edge.", "Spin–orbit coupling on its heavy atoms can change the masses markedly.", "Coordinates of k are in the reciprocal axes of the conventional cell.", "The remaining notes are on the crystal's structure and ground state.", "The gap of a halide in r²SCAN is typically 25 to 35% too narrow, by our tests."], "values": {"electron_mass_mₑ": 0.8, "electron_masses_by_direction_mₑ": {"along b": 0.62, "along a": 0.63, "along c": 1.8}, "electron_density_of_states_mass_mₑ": 1.4, "effective_density_of_conduction_states_at_300_K_per_cm3": 3.9e+19, "conduction_bottom_at": "zone-boundary point k = (0, 0.5, 0.5)", "distance_to_the_next_conduction_band_eV": 1.66, "hole_mass_mₑ": 3.0, "hole_masses_by_direction_mₑ": {"along a": 1.1, "along b": 35, "along c": 49}, "hole_density_of_states_mass_mₑ": 13, "effective_density_of_valence_states_at_300_K_per_cm3": 1.2e+21, "valence_top_at": "zone-boundary point k = (0.5, 0.5, 0)", "distance_to_the_next_valence_band_eV": 2.28}, "structure": {"cell": {"a": 3.73, "b": 6.815, "c": 8.168}, "sites": [["Al", "2a", 0, 0, 0], ["Sn", "2c", 0.5, 0.5, 0], ["F", "2b", 0, 0.5, 0.5], ["F", "4g", 0, 0.2676, 0], ["F", "4i", 0, 0, 0.2168]], "relaxed_in": "r²SCAN", "starting_structure": "a calculated one from the Materials Project"}, "ground_state": {"method": "r²SCAN", "program": "dft", "energy_above_hull_meV_per_atom": 97, "magnetic_order": "none"}, "run_times": {"this_property": ["r²SCAN single point with band energies, 5 runs (7 atoms, 96 k-points): from 7 s (bands at 98 k-points) to 11 s (bands at 320 k-points) on 4 vCPUs (AMD EPYC), summing to 47 s.", "BoltzTraP2, band interpolation and Boltzmann transport (7 atoms, 2 bands, 602 irreducible k-points): 7 s on 4 vCPUs (AMD EPYC).", "Together these used 3.6 vCPU-minutes."]}}